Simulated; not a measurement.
{"material": "MoSi₂N₄ on PtTeS", "family": "stacked monolayers of unlike semiconductors", "design": {"first": "PtTeS", "second": "MoSi2N4"}, "what": "The band offsets of one monolayer on another. The barrier for an electron is the second sheet's conduction edge less the first's, and for a hole the first's valence edge less the second's. Where a sheet's two faces are of different elements, the one named last faces the other sheet. A polar sheet's free structure may be given either way up. No sheet's stability was tested. Structures are Cartesian, in Å.", "method": "Each free sheet is relaxed in r²SCAN+rVV10 within its structure type, after a rough relaxation in PBEsol. Its band edges against the vacuum are HSE06's, with r²SCAN's shift by spin–orbit coupling. A slightly strained common cell, relaxed in r²SCAN+rVV10, adds the dipole that joining makes. It stands for a twisted or incommensurate stack, on which the spacing and binding depend. The sheets' mixing of states and screening of each other are left out, as are excitons, and an alloy is one ordered cell. All is in VASP, without spin polarisation.", "check_against_measurements": {"summary": "No barrier for electrons was scored against a measurement in this family. Five between dichalcogenides of Mo, W or Pt were missed by 0.07 eV on average (Baranowski 2017, Li 2021, Catanzaro 2023, Zhao 2024, Zhang 2025). The one that was found for another sheet, from MoS₂ into BN, is converted from two measurements for holes that disagree (Xing 2020, Huberich 2026), and the calculation is 1.3 eV under their mean. The barrier for holes failed its check, mostly through doubtful measurements that it missed by up to 2.8 eV, as from WSe₂ into SnS₂ (Zribi 2019). It was 0.4 to 0.5 eV too small into BN from three dichalcogenides (Ulstrup 2019, Sushko 2020, Magorrian 2022), and 0.4 too large from MoSe₂ into PbI₂ (Xiao 2020). From WS₂ into GaS it is 0.97 eV, against 0.58 for stoichiometric GaS and 0.92 for a sulphur-poor film (Lu 2021). The least change below is a guess from those misses. No binding energy was checked.", "properties": {"barrier for electrons": {"bar": "unchecked", "least_change_taken_as_resolved": "0.6 eV"}}, "failed": {"barrier for holes": "an error in a change of 1.12 eV, against a bar of 0.35 and 1.07 for predicting no change, mostly through three doubtful measurements among nine"}}, "caution": "Some of these results are doubtful; see the notes after them.", "first": {"name": "PtTeS", "formula": "PtTeS", "structure_type": "octahedra, like CdI₂", "edges_against_the_facing_vacuum_eV": {"r2SCAN": {"valence": -6.576, "conduction": -5.498}, "HSE06": {"valence": -6.78, "conduction": -5.339}, "HSE06_with_spin_orbit_shift": {"valence": -6.597, "conduction": -5.367}}, "edges_in_this_cell's_zone": ["Γ", "K"], "gap_eV": 1.23, "least_direct_gap_eV": 1.786, "vacuum_rise_from_far_to_facing_side_eV": 1.621, "before_relaxing": {"symbols": ["S", "Pt", "Te"], "cell": [[3.4463, 0.0, 0.0], [-1.72315, 2.984583, 0.0], [0.0, 0.0, 17.243592]], "positions": [[-0.0, 1.989722, 7.0], [0.0, 0.0, 8.359818], [1.72315, 0.994861, 10.243592]]}, "relaxed": {"symbols": ["S", "Pt", "Te"], "cell": [[3.755893, 0.0, 0.0], [-1.877947, 3.252699, 0.0], [0.0, 0.0, 16.6527]], "positions": [[-0.0, 2.168466, 7.0], [-0.0, 0.0, 8.208981], [1.877947, 1.084233, 9.6527]]}}, "second": {"name": "MoSi2N4", "formula": "MoSi2N4", "structure_type": "seven planes, like MoSi₂N₄", "edges_against_the_facing_vacuum_eV": {"r2SCAN": {"valence": -5.444, "conduction": -3.516}, "HSE06": {"valence": -5.892, "conduction": -3.493}, "HSE06_with_spin_orbit_shift": {"valence": -5.893, "conduction": -3.497}}, "edges_in_this_cell's_zone": ["Γ", "K"], "gap_eV": 2.396, "least_direct_gap_eV": 2.538, "vacuum_rise_from_far_to_facing_side_eV": -0.0, "before_relaxing": {"symbols": ["N", "Si", "N", "Mo", "N", "Si", "N"], "cell": [[2.9484, 0.0, 0.0], [-1.4742, 2.553389, 0.0], [0.0, 0.0, 21.283563]], "positions": [[1.4742, 0.85113, 7.0], [0.0, 1.70226, 7.643982], [0.0, 1.70226, 9.463982], [0.0, 0.0, 10.641782], [0.0, 1.70226, 11.819581], [0.0, 1.70226, 13.639581], [1.4742, 0.85113, 14.283563]]}, "relaxed": {"symbols": ["N", "Si", "N", "Mo", "N", "Si", "N"], "cell": [[2.891217, 0.0, 0.0], [-1.445609, 2.503867, 0.0], [0.0, 0.0, 20.957404]], "positions": [[1.445609, 0.834622, 7.0], [0.0, 1.669245, 7.495911], [0.0, 1.669245, 9.231317], [0.0, -0.0, 10.478702], [0.0, 1.669245, 11.726088], [0.0, 1.669245, 13.461494], [1.445609, 0.834622, 13.957404]]}}, "alignment": "type II, with electrons in PtTeS and holes in MoSi₂N₄, 0.74 eV apart", "barriers_from_first_into_second_eV": {"electron": 1.652, "hole": -0.486}, "stack": {"principal_strains": [[0.0092, 0.0092], [-0.009, -0.009]], "spacing_A": 3.251, "rigid_binding_meV_per_A2": 17.57, "rise_of_second_sheet_by_the_dipole_eV": -0.219, "before_relaxing": {"symbols": ["S", "Pt", "Te", "S", "Pt", "Te", "S", "Pt", "Te", "S", "Pt", "Te", "N", "Si", "N", "Mo", "N", "Si", "N", "N", "Si", "N", "Mo", "N", "Si", "N", "N", "Si", "N", "Mo", "N", "Si", "N", "N", "Si", "N", "Mo", "N", "Si", "N", "N", "Si", "N", "Mo", "N", "Si", "N", "N", "Si", "N", "Mo", "N", "Si", "N", "N", "Si", "N", "Mo", "N", "Si", "N"], "cell": [[7.580925, 0.0, 0.0], [-3.790464, 6.565275, 0.0], [0.0, 0.0, 26.805104]], "positions": [[-0.0, 2.188425, 9.6527], [0.0, 0.0, 8.443719], [1.895232, 1.094212, 7.0], [-1.895232, 5.471062, 9.6527], [-1.895232, 3.282637, 8.443719], [-0.0, 4.37685, 7.0], [3.790463, 2.188425, 9.6527], [3.790463, 0.0, 8.443719], [5.685695, 1.094212, 7.0], [1.895231, 5.471062, 9.6527], [1.895231, 3.282637, 8.443719], [3.790463, 4.37685, 7.0], [4.100462, 2.358426, 19.805104], [4.641957, 0.795264, 19.309193], [4.641957, 0.795264, 17.573787], [5.724946, 2.045793, 16.326402], [4.641957, 0.795264, 15.079016], [4.641957, 0.795264, 13.34361], [4.100462, 2.358426, 12.8477], [1.934483, 4.234218, 19.805104], [2.475978, 2.671057, 19.309193], [2.475978, 2.671057, 17.573787], [3.558967, 3.921586, 16.326402], [2.475978, 2.671057, 15.079016], [2.475978, 2.671057, 13.34361], [1.934483, 4.234218, 12.8477], [1.392989, 1.420529, 19.805104], [-1.85598, 6.422643, 19.309193], [-1.85598, 6.422643, 17.573787], [3.017473, 1.107896, 16.326402], [-1.85598, 6.422643, 15.079016], [-1.85598, 6.422643, 13.34361], [1.392989, 1.420529, 12.8477], [-0.231496, 6.110011, 19.805104], [0.309999, 4.54685, 19.309193], [0.309999, 4.54685, 17.573787], [1.392988, 5.797378, 16.326402], [0.309999, 4.54685, 15.079016], [0.309999, 4.54685, 13.34361], [-0.231496, 6.110011, 12.8477], [-0.77299, 3.296322, 19.805104], [-0.231495, 1.733161, 19.309193], [-0.231495, 1.733161, 17.573787], [0.851494, 2.983689, 16.326402], [-0.231495, 1.733161, 15.079016], [-0.231495, 1.733161, 13.34361], [-0.77299, 3.296322, 12.8477], [6.266441, 0.482633, 19.805104], [3.017472, 5.484746, 19.309193], [3.017472, 5.484746, 17.573787], [0.31, 0.17, 16.326402], [3.017472, 5.484746, 15.079016], [3.017472, 5.484746, 13.34361], [6.266441, 0.482633, 12.8477], [4.641956, 5.172115, 19.805104], [5.183451, 3.608953, 19.309193], [5.183451, 3.608953, 17.573787], [-1.314485, 4.859482, 16.326402], [5.183451, 3.608953, 15.079016], [5.183451, 3.608953, 13.34361], [4.641956, 5.172115, 12.8477]]}, "relaxed": {"symbols": ["S", "Pt", "Te", "S", "Pt", "Te", "S", "Pt", "Te", "S", "Pt", "Te", "N", "Si", "N", "Mo", "N", "Si", "N", "N", "Si", "N", "Mo", "N", "Si", "N", "N", "Si", "N", "Mo", "N", "Si", "N", "N", "Si", "N", "Mo", "N", "Si", "N", "N", "Si", "N", "Mo", "N", "Si", "N", "N", "Si", "N", "Mo", "N", "Si", "N", "N", "Si", "N", "Mo", "N", "Si", "N"], "cell": [[7.580925, 0.0, 0.0], [-3.790464, 6.565275, 0.0], [0.0, 0.0, 26.840089]], "positions": [[-0.001316, 2.185595, 9.612291], [0.000198, 0.000261, 8.421106], [1.894781, 1.094173, 7.000132], [-1.889806, 5.474326, 9.610666], [5.686085, 3.282405, 8.421187], [-0.000772, 4.376013, 7.0], [3.786712, 2.186375, 9.604179], [3.790419, -0.00011, 8.416183], [5.687412, 1.095084, 7.000345], [1.895477, 5.472505, 9.611626], [1.894899, 3.282351, 8.419699], [3.790061, 4.376521, 7.000868], [4.100389, 2.35871, 19.839913], [4.641794, 0.795336, 19.331583], [4.642062, 0.795663, 17.600878], [5.725366, 2.045773, 16.347081], [4.642352, 0.794211, 15.095423], [4.642685, 0.794472, 13.362177], [4.102561, 2.359121, 12.87397], [1.934386, 4.234397, 19.839936], [2.475992, 2.671775, 19.332315], [2.47576, 2.670966, 17.60106], [3.558791, 3.921734, 16.347374], [2.475148, 2.670404, 15.095511], [2.476421, 2.6697, 13.362602], [1.934223, 4.23066, 12.861105], [1.392782, 1.420811, 19.839673], [-1.856333, 6.423144, 19.331891], [-1.856159, 6.422886, 17.600542], [3.017397, 1.107746, 16.34727], [-1.85573, 6.422435, 15.092587], [-1.856127, 6.421451, 13.357997], [1.395076, 1.419454, 12.856291], [-0.231498, 6.110124, 19.839531], [0.30973, 4.546755, 19.331632], [0.310169, 4.546779, 17.600742], [1.393021, 5.79736, 16.347657], [0.310202, 4.547389, 15.093496], [0.309854, 4.547089, 13.360184], [-0.230193, 6.110599, 12.856531], [-0.772666, 3.296075, 19.840089], [-0.23158, 1.732896, 19.331964], [-0.231459, 1.733012, 17.600365], [0.85128, 2.983524, 16.34686], [-0.231078, 1.733406, 15.091232], [-0.230911, 1.734175, 13.35613], [-0.774577, 3.299163, 12.859194], [6.266087, 0.482443, 19.839582], [3.017419, 5.484531, 19.331826], [3.017635, 5.485169, 17.600675], [0.309963, 0.170168, 16.345992], [3.016228, 5.485268, 15.093596], [3.015122, 5.484339, 13.360169], [6.266158, 0.48348, 12.856956], [-2.938944, 5.172587, 19.839927], [5.18397, 3.609131, 19.332488], [5.183572, 3.608937, 17.601077], [-1.314221, 4.859832, 16.347513], [5.184503, 3.609872, 15.096811], [5.183701, 3.610147, 13.364909], [-2.942484, 5.170798, 12.863567]]}}, "notes_on_the_results": {"warnings": ["One barrier is too near zero for this method to settle the type of alignment."]}, "run_times": ["r²SCAN+rVV10 relaxation of a free sheet in VASP, on 8×8 k-points (3 atoms): 341 s on 16 vCPUs (Intel Xeon).", "r²SCAN and HSE06 bands of a free sheet in VASP, on 12×12 k-points (3 atoms): 122 s on 16 vCPUs (AMD EPYC).", "r²SCAN bands of a free sheet with spin–orbit coupling in VASP, on 24×24 k-points (3 atoms): 206 s on 16 vCPUs (Intel Xeon).", "r²SCAN+rVV10 relaxation of a free sheet in VASP, on 11×11 k-points (7 atoms): 274 s on 16 vCPUs (AMD EPYC).", "r²SCAN and HSE06 bands of a free sheet in VASP, on 18×18 k-points (7 atoms): 652 s on 16 vCPUs (AMD EPYC).", "r²SCAN bands of a free sheet with spin–orbit coupling in VASP, on 36×36 k-points (7 atoms): 865 s on 16 vCPUs (AMD EPYC).", "r²SCAN+rVV10 search for the stack's spacing in VASP, on 3×3 k-points (61 atoms): 1,183 s on 16 vCPUs (AMD EPYC).", "r²SCAN+rVV10 relaxation of the stack in VASP, on 3×3 k-points (61 atoms): 1,719 s on 16 vCPUs (AMD EPYC).", "r²SCAN+rVV10 energy and dipole of the stack in VASP, on 3×3 k-points (61 atoms): 588 s on 16 vCPUs (Intel Xeon).", "r²SCAN+rVV10 energy and dipole of the stack's lower sheet in VASP, on 3×3 k-points (12 atoms): 178 s on 16 vCPUs (Intel Xeon).", "r²SCAN+rVV10 energy and dipole of the stack's upper sheet in VASP, on 3×3 k-points (49 atoms): 442 s on 16 vCPUs (Intel Xeon)."]}